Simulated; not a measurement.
{"formula": "Ba2ZrS4", "space_group": "I4/mmm", "property": "relaxed structure and formation energy", "method": {"name": "r²SCAN+rVV10", "program": "dft", "known_error": "On compounds with a large volume per atom in our tests, it missed measured formation enthalpies by 0.06 eV per atom and volumes by 1.7% on average. Its competing phases and elements may have used any of our builds. Put on one zero, their energies agreed within 0.13 meV per atom in nine of ten, but about one magnetic run in fifty ended in another state."}, "notes": ["A learned potential took the relaxation's first steps, and DFT finished it. No distortion of lower symmetry was looked for, except any that an order of spins or orbitals brings, so the crystal may be unstable against one.", "The hull is built from a list of measured and predicted phases of these elements, in the same method. Most of those were relaxed by a learned potential and then loosely by DFT, which in a few left the potential's cell as it was.", "In our tests the cohesive energies of 22 transition metals missed by 0.4 eV per atom on average, and a compound carries its elements' errors in proportion.", "A label such as S1 counts that element's sites, in the structure's order.", "The formation energy is relative to bcc Ba, ω-Zr (lower in r²SCAN+rVV10 than its usual form) and orthorhombic S₈."], "caution": "Some of these results are doubtful; see the notes after them.", "values": {"formation_energy_eV_per_atom": -2.249, "energy_above_hull_meV_per_atom": 0, "cohesive_energy_eV_per_atom": 5.5, "band_gap_eV": 0.89, "gap_is_direct": false, "least_direct_gap_eV": 1.04, "density_g_per_cm3": 4.23, "volume_Å3_per_atom": 27.69, "magnetic_order": "none", "dimensions_of_bonding": 3, "is_polar": false, "nearest_neighbours_Å": {"Zr–S": 2.48, "Ba–S": 3.07}, "neighbours": {"Ba": "9 S (1 at 3.07, 4 at 3.34 and 4 at 3.52 Å)", "Zr": "6 S (4 at 2.48 and 2 at 2.58 Å) [ZrS₆ octahedron]", "S1": "2 Zr at 2.48 Å (180° apart) and 4 Ba at 3.34 Å", "S2": "1 Zr at 2.58 Å and 5 Ba (1 at 3.07 and 4 at 3.52 Å)"}, "lowest_mixture_of_other_formulas": [{"formula": "Ba3Zr2S7", "space_group": "P4_2/mnm", "share_of_atoms": 0.857, "formation_energy_eV_per_atom": -2.214, "structure_is_from": "the Materials Project"}, {"formula": "BaS", "space_group": "Fm-3m", "share_of_atoms": 0.143, "formation_energy_eV_per_atom": -2.448, "structure_is_from": "the Materials Project"}], "energy_above_that_mixture_meV_per_atom": -2}, "structure": {"cell": {"a": 4.959, "c": 15.761}, "sites": [["Ba", "4e", 0, 0, 0.3582], ["Zr", "2a", 0, 0, 0], ["S", "4c", 0, 0.5, 0], ["S", "4e", 0, 0, 0.1636]], "relaxed_in": "r²SCAN+rVV10", "before_relaxation": {"source": "a calculated one from the Materials Project", "space_group": "I4/mmm", "cell": {"a": 4.989, "c": 15.881}, "sites": [["Ba", "4e", 0, 0, 0.3582], ["Zr", "2a", 0, 0, 0], ["S", "4c", 0, 0.5, 0], ["S", "4e", 0, 0, 0.1627]]}}, "notes_on_the_results": {"notes": ["Through its 9 S, Ba shares faces with 5 Ba and 4 Zr, edges with 4 Ba, and corners with 8 Ba and 1 Zr. Through its 6 S, Zr shares faces with 8 Ba, and corners with 2 Ba and 4 Zr (Zr–S–Zr 180°).", "Learned potentials relaxed some other structures of this formula and put them higher, and DFT didn't calculate them. The nearest is in space group Pnma, and is estimated to lie about 95 meV per atom higher.", "The relaxed crystal is itself among the listed phases, one from the Materials Project, and the Materials Project or the COD lists a sample in its space group.", "No moments survive from a start with parallel spins.", "The band gap is indirect, from the zone-boundary point k = (0.5, 0.5, 0) to Γ. The least direct gap lies at Γ. Here k is in the reciprocal axes of the conventional cell.", "At its size, the gap in r²SCAN+rVV10 is typically 20 to 40% too narrow, by our tests, and can be under half the real one."]}, "run_times": {"relaxation_and_ground_state": ["r²SCAN+rVV10 single point, 3 runs (7 atoms): from 10 s (256 k-points) to 12 s (75 k-points, spin-polarised) on 4 vCPUs (AMD EPYC), summing to 32 s.", "r²SCAN+rVV10 relaxation (7 atoms, 100 k-points, 5 steps): 16 s on 4 vCPUs (AMD EPYC).", "r²SCAN+rVV10 single point with band energies, 2 runs (7 atoms, 147 k-points): 8 s (bands at 7 k-points) and 15 s (bands at 66 k-points) on 4 vCPUs (AMD EPYC).", "Together these used 4.7 vCPU-minutes."]}}